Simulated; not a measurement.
{"formula": "CdSnAsP", "space_group": "I2_12_12_1", "property": "point defect", "of": {"defect": "As on P's site"}, "method": {"name": "DD-RSH-CAM supercell at one k-point, with the atoms held where r²SCAN+rVV10 left them after a search in PBEsol, and corrected for its size", "program": "VASP 6.6.1, with our DFT code for the band gap and the permittivities, and pydefect 0.10.1 for the correction", "known_error": "This sort of defect wasn't checked systematically, but donors' levels deeper than 0.1 eV were 0.4 eV from measured ones on average, and anion vacancies' 0.2 eV."}, "notes": ["Those differ slightly, which adds to the error of any difference between the runs, and can by itself fail a check.", "An electron that might trap itself beside it wasn't sought. Only the nearest neighbours are listed, so longer bonds may be left out."], "caution": "Some of these results are doubtful; see the notes after them.", "structure": {"cell": {"a": 5.967, "b": 6.04, "c": 11.78}, "sites": [["Cd", "4c", 0, 0.25, 0.1157], ["Sn", "4c", 0, 0.25, 0.6237], ["As", "4a", 0.2479, 0, 0.25], ["P", "4b", 0.25, 0.5122, 0]], "relaxed_in": "r²SCAN+rVV10", "starting_structure": "a calculated one, made by putting other elements into a structure from the Materials Project or the Crystallography Open Database and relaxing it with the learned potential PET-OMat"}, "values": {"host_band_gap_eV": 0.78, "stable_charges": [0], "transition_levels": []}, "ground_state": {"method": "r²SCAN+rVV10", "program": "our DFT code", "energy_above_hull_meV_per_atom": 4, "magnetic_order": "none"}, "notes_on_the_results": {"notes": ["Charges from +2 to −2 were calculated, in a supercell of 48 atoms whose images lie 11.2 Å apart. There, at one mean-value k-point, away from Γ, VASP relaxed 14 defect structures with PBEsol, and then, with r²SCAN+rVV10, the best at each charge that the defect held. A relaxation stops, often at its first step in the second functional, once it is predicted to gain under 4 meV more in the first or 8 meV in the second, and that gain is counted. One that runs out of steps may have up to 50 meV left. The size correction (after Kumagai and Oba) uses a static permittivity of 13.5 to 14.3 by axis, from our DFT code's perturbation theory with r²SCAN. That functional gives this crystal a direct gap of only 0.42 eV, so the permittivity is a rough one, from a coarse k-mesh that avoids the points of high symmetry.", "VASP then ran DD-RSH-CAM on one of the defect's structures and on the perfect cell, with the atoms held. Those are the states that were stable in r²SCAN or might become so, and the hybrid hasn't tested any other charge. The valence-band top is the perfect cell's highest level, moved by r²SCAN's step from its k-point to the true top, and the gap of 0.8 eV is DD-RSH-CAM's by our DFT code. These values leave out spin–orbit coupling, which narrows the ground state's gap by 0.04 eV. DD-RSH-CAM's share of exact exchange falls from 100% at short range to 8% at long range, which is the inverse of the crystal's electronic permittivity, and is half way between at 0.4 Å.", "The defect is neutral at every Fermi level, with no level found in the gap. No positive state was found to be stable in the gap. No negative state was found to be stable in the gap.", "Counting from the valence-band top, the study from r²SCAN+rVV10's energies, in HSE06's gap of 0.7 eV, has no level in the gap.", "At a charge of 0, it has 2 Sn at 2.60 Å and 2 Cd at 2.64 Å, where P had 2 Sn at 2.53 Å and 2 Cd at 2.57 Å.", "Another form of this crystal is 2 meV per atom lower, so this one may be unstable to a distortion that this supercell can't hold.", "The remaining notes are on the crystal's structure and ground state.", "In r²SCAN+rVV10, a gap as narrow as this crystal's is often half the real one, or less."]}, "run_times": {"this_property": ["Our DFT code, r²SCAN DFPT permittivity and Born charges with their ground state (8 atoms, 200 k-points, further k-points of its own for the field's response): 2.2 min on 16 vCPUs (AMD EPYC).", "Our DFT code, RPA@r²SCAN dielectric matrix at one q-point with its ground state (8 atoms, 4 k-points, 885 empty bands, 150 eV screening cutoff): 20 s on 16 vCPUs (AMD EPYC).", "Our DFT code, DD-RSH-CAM single point (8 atoms, 75 k-points): 98 s on 16 vCPUs (AMD EPYC).", "Our DFT code, r²SCAN single point, 2 runs (8 atoms): 11 s (48 k-points) and 15 s (200 k-points) on 4 vCPUs (AMD EPYC).", "Our DFT code, r²SCAN single point with band energies (8 atoms, 135 k-points, bands at 115 k-points): 12 s on 16 vCPUs (AMD EPYC).", "Our DFT code, r²SCAN single point with band energies, 2 runs (8 atoms, bands at 4 k-points): 9 s (5×5×5 k-mesh) and 16 s (135 k-points) on 4 vCPUs (AMD EPYC).", "Our DFT code, HSE06 single point (8 atoms, 75 k-points): 52 s on 16 vCPUs (AMD EPYC).", "Our DFT code, r²SCAN DFPT permittivity and Born charges with their ground state (8 atoms, 48 k-points): 4.8 min on 4 vCPUs (AMD EPYC).", "Our DFT code, r²SCAN DFPT Γ-point phonons with their ground state (8 atoms, 48 k-points): 12 min on 16 vCPUs (AMD EPYC).", "pydefect, finite-size charge corrections, 13 runs: 2 s each on 4 vCPUs (AMD EPYC), summing to 26 s.", "Its runs, timed or not, include those on the perfect crystal, and the semilocal search for the defect's structures."]}}